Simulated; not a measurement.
{"formula": "YbMgSn", "space_group": "P-62m", "property": "Seebeck coefficient against doping and temperature", "of": {"carriers": "electrons"}, "method": {"name": "Boltzmann equation at a constant relaxation time, on HSE06's bands with spin–orbit coupling, as our own script fitted them to its levels and r²SCAN's", "program": "The DFT code and BoltzTraP2 26.3.1", "known_error": "In our tests on five undoped semimetals at 300 K, it had the wrong sign in two, and missed the measured coefficients by 8 to 79 μV/K, while it gave another, Fe₂VAl, a false gap of about 1 eV. In later tests with the DFT code on ScAs and WSi₂, whose bands overlap by over 1 eV, it had the right signs, and missed their small coefficients by up to 7 μV/K. Our only test on a doped crystal whose bands overlap by over 0.1 eV in r²SCAN was Cu₃SbSe₄, which is really a semiconductor, and there it missed measured coefficients by up to 370 μV/K."}, "notes": ["BoltzTraP2 interpolated the bands from 420 k-points that symmetry leaves distinct, and misses further points near the edges by about 2 meV.", "Each mass is that of one parabolic band with as many electrons and the same conductivity or Seebeck coefficient. Those are of the electrons alone, and count the undoped crystal's own among them.", "The values without an axis are for grains of all orientations side by side.", "While one sign of carrier conducts, the coefficient depends on how the relaxation time changes with energy, and not on its length. The second set of values has scattering in proportion to the density of states, which in doped crystals missed measurements by more, nearly always falling short, and sometimes had the wrong sign. Among undoped semimetals it had the measured sign in CoSi, NbP, NbAs, TaAs and ScAs, but on r²SCAN's bands not in Fe₂VAl.", "Doping only moves the Fermi level in the static crystal's bands, which is crude at 10²¹ per cm³. Phonon drag and polarons are left out, and whether the crystal can be so doped or so heated isn't calculated.", "The remaining notes are on the crystal's structure and ground state.", "r²SCAN binds trivalent Yb too weakly, by about 0.6 eV for each Yb atom beyond its usual error, and divalent YbCl₂ by 0.4, in our tests against measurement. It also puts Yb's filled 4f levels too high, which narrows the gap of a compound of divalent Yb or closes it."], "caution": "Some of these results are doubtful; see the notes after them.", "structure": {"cell": {"a": 7.587, "c": 4.664}, "sites": [["Yb", "3f", 0.4259, 0, 0], ["Mg", "3g", 0.754, 0, 0.5], ["Sn", "1a", 0, 0, 0], ["Sn", "2d", "1/3", "2/3", 0.5]], "relaxed_in": "r²SCAN", "starting_structure": "a calculated one from the Materials Project"}, "values": {"seebeck_coefficient_microvolt_per_K": null}, "ground_state": {"method": "r²SCAN", "program": "dft", "energy_above_hull_meV_per_atom": 0, "magnetic_order": "none"}, "notes_on_the_results": {"notes": ["The fit to HSE06's levels misses by more than our check allows. So the figures are only a guide, and aren't counted as this crystal's values.", "The bands are r²SCAN's, corrected by a fit to HSE06's own levels at 63 k-points. Near the edges the fit misses a point that is left out of it by about 56 meV, on average.", "The bands have an overlap of 0.10 eV, against an overlap of 0.18 eV in r²SCAN with spin–orbit coupling. A narrow gap or an overlap can change much with the method, and these results with it. HSE06 places f bands only roughly, so these results would be unreliable if the narrow f bands of Yb lay near a band edge, which this calculation doesn't tell.", "Within 0.3 eV of their bottom, the conduction bands have minima at a point near k = (0.1, 0.1, 0) (one valley), at A (one valley, 0.15 eV higher) and at A (one valley, 0.19 eV higher). Here k is in the reciprocal axes of the conventional cell. Near the valence band's top the fit misses one of HSE06's own levels by 71 meV. Near the conduction band's bottom the fit misses one of HSE06's own levels by 31 meV, so a valley there may be only the fit's, and the electrons' masses and coefficients may be well off. Valleys with a barrier of under 15 meV between them count as one.", "If the real crystal has a gap, even HSE06 may leave it too narrow or closed, since the structure was relaxed without one, which can move the bonds that set it.", "The undoped crystal's own electrons and holes change the coefficient by 10 μV/K or more up to 10¹⁹ per cm³ at 300 K, up to 10²⁰ at 600 K and up to 10²⁰ at 900 K, and the second set's often at heavier doping and lower temperature too. Those values hang on the overlap, and on giving electrons and holes the same relaxation time.", "The undoped values hang on the overlap, and the coefficient above all on the assumption that electrons and holes have the same relaxation time.", "The highest power factor is sought among the dopings of 10¹⁷ to 10²¹ per cm³ that give the coefficient the carriers' own sign, and leave the Fermi level within 0.5 eV of the overlap. At 300, 600 and 900 K it is still rising at one of those limits. At 300 and 600 K its coefficient is under 100 μV/K in size, so the carriers' own conduction of heat would leave a poor thermoelectric.", "The remaining notes are on the crystal's structure and ground state.", "Learned potentials relaxed some other structures of this formula and put them higher, and DFT didn't calculate them, so one may still be lower.", "The ground state's bands, in r²SCAN, touch or overlap only slightly, and that functional can close a real gap.", "Spin–orbit coupling takes the ground state's density of states at the Fermi level from 0.16 to 2.01 per eV per atom. So large a change may come from a sharp peak, and is then unreliable."]}, "run_times": {"this_property": ["r²SCAN+SOC single point with band energies, 13 runs (9 atoms, 324 k-points): from 13 s (bands at 8 k-points) to 77 s (bands at 75 k-points) on 16 vCPUs, summing to 12 min.", "Gaussian-process model of a hybrid's correction to the bands, 5 runs: 3 to 6 s each on 4 vCPUs (AMD EPYC), summing to 23 s.", "HSE06+SOC single point with band energies, 8 runs (9 atoms, 36 k-points, light settings): from 4.4 min (bands at 6 k-points) to 11 min (bands at 9 k-points) on 32 vCPUs (Intel Xeon), summing to 54 min.", "BoltzTraP2, band interpolation and Boltzmann transport (9 atoms, 34 bands, 420 irreducible k-points): 26 s on 4 vCPUs (AMD EPYC).", "BoltzTraP2, band interpolation and search for valleys (9 atoms, 34 bands, 420 irreducible k-points): 13 s on 4 vCPUs (AMD EPYC).", "Together these used 32 vCPU-hours."]}}